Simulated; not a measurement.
{"formula": "Sr3LaMn2W2O12", "space_group": "P1", "property": "refractive index and optical absorption", "method": {"name": "r²SCAN+U by independent particles, moved to HSE06's gap, without excitons, local fields, phonons or spin–orbit coupling", "program": "dft", "known_error": "We have no test on magnets, and in our tests on 54 other crystals with direct gaps over 1.2 eV, it missed the refractive index measured below the gap by 3% on average."}, "notes": ["Those differ slightly, which adds to the error of any difference between the runs, and can by itself fail a check.", "In a magnet one shift for all transitions is crude, and those within an ion's own shell, which colour many such crystals, are missing. If p, d or f levels of W form a band edge, spin–orbit coupling mixes them, which can brighten a weak or forbidden transition, though not one that parity forbids, and can shrink the spread between polarisations. r²SCAN+U misplaces the f levels of La, so the transitions from or to them are unreliable.", "Spin–orbit coupling, which is left out, may change the gap and this spectrum.", "The onsets share the error of HSE06's gap. In our tests on 44 magnetic insulators of 3d metals, HSE06 missed the measured gap, mostly an edge of absorption, by 0.7 eV on average, and was usually too wide.", "The remaining notes are on the crystal's structure and ground state.", "The gap in r²SCAN+U may be too narrow, but a U on Mo or W can also open a gap in a crystal that is really a metal.", "The magnetic orders were compared without spin–orbit coupling, which is strong on W, and can change which is lowest.", "r²SCAN+U can choose the wrong magnetic order, or give one to a crystal that really has none."], "caution": "Some of these results are doubtful; see the notes after them.", "structure": {"cell": {"a": 5.673, "b": 5.705, "c": 8.063, "alpha": 90.16, "beta": 89.86, "gamma": 90.68}, "sites": [["Sr", "1a", 0, 0, 0], ["Sr", "1a", 0.0194, 0.0764, 0.4974], ["Sr", "1a", 0.5084, 0.5668, 0.4946], ["La", "1a", 0.5083, 0.5009, 0.006], ["Mn", "1a", 0.0082, 0.5382, 0.7461], ["Mn", "1a", 0.5085, 0.0341, 0.2504], ["W", "1a", 0.0109, 0.5376, 0.2497], ["W", "1a", 0.5071, 0.0374, 0.7474], ["O", "1a", 0.0924, 0.5533, 0.0033], ["O", "1a", 0.2006, 0.8121, 0.2829], ["O", "1a", 0.2348, 0.8446, 0.7152], ["O", "1a", 0.2915, 0.3341, 0.2784], ["O", "1a", 0.3196, 0.3123, 0.7162], ["O", "1a", 0.4392, 0.0584, 0.9839], ["O", "1a", 0.5809, 0.0219, 0.5167], ["O", "1a", 0.6951, 0.7625, 0.7918], ["O", "1a", 0.7208, 0.7372, 0.2055], ["O", "1a", 0.7765, 0.2385, 0.7888], ["O", "1a", 0.8055, 0.2738, 0.204], ["O", "1a", 0.9426, 0.5202, 0.4909]], "relaxed_in": "r²SCAN+U (U = 1.7 eV on Mn and 3 eV on W)", "starting_structure": "a calculated one from the Materials Project"}, "values": {"refractive_index_at_long_wavelengths": 2.25, "electronic_permittivity": 5.08, "refractive_index_at_589_nm": 2.37, "refractive_index_at_589_nm_by_polarisation": {"at 21° from c": 2.29, "at 46° from a": 2.34, "at 45° from b": 2.48}, "birefringence_at_long_wavelengths": 0.027, "birefringence_at_589_nm": 0.189, "abbe_number": null, "onset_of_direct_absorption_at_1_per_μm_eV": 1.46, "onset_above_band_gap_eV": 0.15, "onset_of_direct_absorption_at_10_per_μm_eV": 3.87, "direct_absorption_at_589_nm_per_μm": 1.9, "efficiency_of_an_ideal_solar_cell_0.5_μm_thick_by_direct_absorption_percent": 24.9}, "ground_state": {"method": "r²SCAN+U", "program": "dft", "energy_above_hull_meV_per_atom": 12, "magnetic_order": "antiferromagnetic"}, "notes_on_the_results": {"notes": ["Every transition is moved down by 0.06 eV, which makes the least direct gap 1.34 eV, as in HSE06. The band gap in HSE06 is 1.31 eV, and without phonons nothing is absorbed between the two.", "The transition across r²SCAN+U's least direct gap is weak: its Kane energy 2|p|²/m is 0.01 eV, as a mean over polarisations. No transition at that point up to 3.0 eV higher has a mean Kane energy of 1 eV.", "Some polarisation reaches 1 per μm at 1.44 eV, and at 2.06 eV all of them do, a spread of 0.62 eV. The first polarisation lies at 41° from c and the last at 24° from a, 53° apart. In between, the strongest absorption falls back to 0.82 per μm, at 1.84 eV.", "Up to 8 eV, the mean ε₂, smoothed, has peaks of 1.2 at 1.6 eV, 1.1 at 2.6 eV and 5.1 at 5.1 eV.", "Light of 589 nm lies above the direct gap, so the index there is the real part of a complex one, which we haven't tested and which can change fast with the wavelength. The mean index rises by 0.0894 from 656 to 486 nm, for an Abbe number of 15.3, which doesn't count, since the crystal absorbs at or near those wavelengths.", "Sunlight (AM1.5G) offers 35.7 mA/cm² above the band gap of 1.31 eV, of which a film 500 nm thick on a mirror, with no reflection at its front, absorbs 26.9. With only the radiative loss of a perfect absorber with that gap, a film's efficiency would be 24.9%.", "HSE06 can hold up moments and open a false gap in a compound of a 4d or 5d metal that is really a metal, as many ruthenates and molybdates are.", "The remaining notes are on the crystal's structure and ground state.", "The lowest calculated mixture of competing phases rests on the fitted energy of W, with which that metal's compounds are usually off by 0.1 eV for each of its atoms, and seldom by over 0.3. Alloys and other metal-rich compounds of W are left out in r²SCAN+U, and one of them might lower the mixture."]}, "run_times": {"this_property": ["HSE06 single point (40 atoms, 16 k-points, spin-polarised): 1.9 min on 32 vCPUs (AMD EPYC).", "PBEsol+U single point, 2 runs (40 atoms, 8 k-points, spin-polarised): 33 to 98 s each on 4 vCPUs (AMD EPYC).", "PBEsol+U search for the lowest filling of the orbitals (40 atoms, 8 k-points, spin-polarised, light settings): 2.0 min on 16 vCPUs (AMD EPYC).", "HSE06 single point (40 atoms, 16 k-points, spin-polarised): 9.2 min on 32 vCPUs (AMD EPYC).", "r²SCAN+U single point with independent-particle optics, 2 runs (40 atoms, 90 k-points, spin-polarised): 11 min (1 k-point for the optics, 145 empty bands) and 77 min (208 empty bands) on 16 vCPUs (AMD EPYC).", "Together these used 30 vCPU-hours."]}}